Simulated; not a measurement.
{"material": "monolayer MoTe₂ on Cu(111)", "family": "contacts to monolayer semiconductors", "design": {"channel": "MoTe2", "contact": "Cu", "face": null}, "system": "monolayer MoTe₂ on Cu(111)", "channel": "MoTe₂", "contact": "Cu", "contact_structure": "fcc", "contact_face": "(111)", "method": "One unstrained sheet on a slab of the contact, relaxed in r²SCAN+rVV10 by our DFT code, with 0.1 eV of Gaussian smearing, from a structure that the learned potential PET-MAD had chosen and relaxed. The free sheet's HSE06 band edges, with spin–orbit shifts from r²SCAN in VASP, are placed by the electrostatic potential at the sheet's innermost atoms. The values are the cells' weighted mean.", "check_against_measurements": {"summary": "Against published spectra of 18 monolayers on clean conductors (such as those of Bruix et al.), hole barriers were 0.20 eV off (root mean square, and 0.64 at worst), and the change from one channel to another 0.13 eV off, while three monolayer transistors' electron barriers (Xing et al. and Liu et al.) were 0.16 to 0.63 eV under the calculated ones. The change from one contact to another is much less sure: in those spectra it was 0.23 eV off, no better than predicting no change (0.20), and in devices, mostly of thicker flakes that were calculated as one sheet, it was 0.34 eV off against 0.42, a gain that rests on one laboratory's series, with only 5 of 14 large calculated changes measured at half their size or more. One more measured contact gave no result, as its relaxation didn't settle. A later comparison, with one spectrum each of MoSSe, WSSe, PtTe₂, phosphorene, arsenene and PbI₂ (such as that of Sakano et al.), was worse: their hole barriers were 0.38 eV off (0.73 for phosphorene), and a change of channel 0.41 eV, against 0.73 for predicting none. Beyond those, only the dichalcogenides of Mo and W, PtSe₂, InSe and GaSe were compared. The other properties, the metallic compounds and most of the other contacts weren't.", "properties": {"electron barrier": {"bar": "missed, with an error of 0.23 eV in a change of contact in spectra, against 0.20 for predicting no change, though it met the bar in devices and, over all the spectra, for a change of channel", "least_change_taken_as_resolved": "0.45 eV"}, "hole barrier": {"bar": "missed, with an error of 0.23 eV in a change of contact in spectra, against 0.20 for predicting no change, though it met the bar in devices and, over all the spectra, for a change of channel", "least_change_taken_as_resolved": "0.45 eV"}}, "failed": {"a barrier's change between two contacts, against spectra": "an error in a change of 0.23 eV, against a bar of 0.40 and 0.20 for predicting no change, though it beat that against devices"}}, "limits": "This is an ideal, clean and static contact to an undoped sheet, unlike a metal that is evaporated straight onto one. The free sheet's edges are moved rigidly, which leaves out the contact's screening of the gap and the mixing of their states. Barriers read from transistors can be far lower. Only Fe, Co and Ni have spin, and no charge density wave is looked for. The sheet can shift one thin slab's work function by up to about 0.3 eV.", "caution": "Some of these results are doubtful; see the notes after them.", "definitions": "The electron barrier is the sheet's conduction edge less the Fermi level, and the hole barrier the Fermi level less its valence edge. The spacing is between the two facing planes of atoms. The work of separation parts the two without letting either relax.", "free_sheet": {"lattice_A": [3.539, 3.539], "ionisation_energy_eV": 5.079, "electron_affinity_eV": 3.703}, "values": {"electron_barrier_eV": 0.556, "hole_barrier_eV": 0.82, "work_function_of_slab_underside_eV": 4.767, "vacuum_level_change_on_adding_sheet_eV": -0.542, "rigid_work_of_separation_J_per_m2": 1.061, "spacing_between_outer_planes_A": 2.528}, "cells": [{"contact_thickness": "5 planes", "contact_strains": [0.0313, 0.0313], "area_A2": 75.92, "weight": 0.5, "values": {"electron_barrier_eV": 0.545, "hole_barrier_eV": 0.831, "work_function_of_slab_underside_eV": 4.761, "vacuum_level_change_on_adding_sheet_eV": -0.55, "rigid_work_of_separation_J_per_m2": 1.064, "spacing_between_outer_planes_A": 2.524}, "largest_force_eV_per_A": 0.024, "structure_from_learned_potential": {"cell_A": [[-1.769, 9.194, 0.0], [-7.078, -6.129, 0.0], [0.0, 0.0, 28.187]], "symbols": ["Mo", "Te", "Te", "Mo", "Te", "Te", "Mo", "Te", "Te", "Mo", "Te", "Te", "Mo", "Te", "Te", "Mo", "Te", "Te", "Mo", "Te", "Te", "Cu", "Cu", "Cu", "Cu", "Cu", "Cu", "Cu", "Cu", "Cu", "Cu", "Cu", "Cu", "Cu", "Cu", "Cu", "Cu", "Cu", "Cu", "Cu", "Cu", "Cu", "Cu", "Cu", "Cu", "Cu", "Cu", "Cu", "Cu", "Cu", "Cu", "Cu", "Cu", "Cu", "Cu", "Cu", "Cu", "Cu", "Cu", "Cu", "Cu", "Cu", "Cu", "Cu", "Cu", "Cu", "Cu", "Cu", "Cu", "Cu", "Cu", "Cu", "Cu", "Cu", "Cu", "Cu", "Cu", "Cu", "Cu", "Cu", "Cu", "Cu", "Cu", "Cu", "Cu", "Cu"], "positions_A": [[-14.028, 0.106, 19.378], [-14.017, 2.138, 21.175], [-14.012, 2.138, 17.537], [-15.777, 3.157, 19.374], [-15.797, 5.191, 21.182], [-15.782, 5.205, 17.576], [-12.249, 3.149, 19.38], [-12.242, 5.194, 21.186], [-12.247, 5.21, 17.618], [-14.025, 6.219, 19.405], [-14.022, 8.275, 21.184], [-14.009, 8.262, 17.622], [-8.713, 3.161, 19.378], [-8.697, 5.196, 21.183], [-8.707, 5.201, 17.559], [-10.464, 6.223, 19.396], [-10.468, 8.269, 21.183], [-10.485, 8.264, 17.599], [-12.244, 9.304, 19.398], [-12.246, 11.341, 21.187], [-12.246, 11.33, 17.56], [-0.002, -0.002, 15.0], [-1.071, 2.365, 15.024], [-2.574, 0.238, 15.017], [-4.098, -1.884, 15.025], [-5.592, -4.012, 15.024], [-2.17, 4.731, 15.032], [-3.666, 2.586, 15.031], [-5.166, 0.46, 15.029], [-6.666, -1.638, 15.023], [-3.277, 7.092, 15.022], [-4.774, 4.955, 15.034], [-6.266, 2.813, 15.025], [-7.76, 0.715, 15.021], [-7.622, 2.2, 13.031], [-6.942, -4.636, 13.031], [-1.361, -0.629, 13.031], [-4.628, 6.444, 13.031], [-6.125, 4.322, 13.031], [-0.953, 3.85, 13.031], [-2.45, 1.729, 13.031], [-3.947, -0.393, 13.031], [-5.444, -2.515, 13.031], [-2.042, 6.208, 13.031], [-3.539, 4.086, 13.031], [-5.036, 1.964, 13.031], [-6.533, -0.157, 13.031], [-6.397, 1.336, 11.016], [-7.486, 3.693, 11.016], [-1.906, 7.701, 11.016], [-3.403, 5.579, 11.016], [-4.9, 3.458, 11.016], [-6.805, -3.143, 11.016], [-1.225, 0.864, 11.016], [-2.722, -1.257, 11.016], [-4.219, -3.379, 11.016], [-7.894, -0.786, 11.016], [-2.314, 3.222, 11.016], [-3.811, 1.1, 11.016], [-5.308, -1.022, 11.016], [-5.172, 0.472, 8.996], [-6.261, 2.829, 8.996], [-7.758, 0.707, 8.996], [-2.178, 4.715, 8.996], [-3.675, 2.593, 8.996], [-5.58, -4.008, 8.996], [0.0, 0.0, 8.996], [-3.267, 7.072, 8.996], [-4.764, 4.951, 8.996], [-6.669, -1.65, 8.996], [-1.089, 2.357, 8.996], [-2.586, 0.236, 8.996], [-4.083, -1.886, 8.996], [-3.947, -0.393, 7.0], [-5.036, 1.964, 7.0], [-6.533, -0.157, 7.0], [-0.953, 3.85, 7.0], [-2.45, 1.729, 7.0], [-6.125, 4.322, 7.0], [-7.622, 2.2, 7.0], [-2.042, 6.208, 7.0], [-3.539, 4.086, 7.0], [-5.444, -2.515, 7.0], [-6.942, -4.636, 7.0], [-1.361, -0.629, 7.0], [-4.628, 6.444, 7.0]]}, "structure_after_dft": {"cell_A": [[-1.769, 9.194, 0.0], [-7.078, -6.129, 0.0], [0.0, 0.0, 28.187]], "symbols": ["Mo", "Te", "Te", "Mo", "Te", "Te", "Mo", "Te", "Te", "Mo", "Te", "Te", "Mo", "Te", "Te", "Mo", "Te", "Te", "Mo", "Te", "Te", "Cu", "Cu", "Cu", "Cu", "Cu", "Cu", "Cu", "Cu", "Cu", "Cu", "Cu", "Cu", "Cu", "Cu", "Cu", "Cu", "Cu", "Cu", "Cu", "Cu", "Cu", "Cu", "Cu", "Cu", "Cu", "Cu", "Cu", "Cu", "Cu", "Cu", "Cu", "Cu", "Cu", "Cu", "Cu", "Cu", "Cu", "Cu", "Cu", "Cu", "Cu", "Cu", "Cu", "Cu", "Cu", "Cu", "Cu", "Cu", "Cu", "Cu", "Cu", "Cu", "Cu", "Cu", "Cu", "Cu", "Cu", "Cu", "Cu", "Cu", "Cu", "Cu", "Cu", "Cu", "Cu"], "positions_A": [[-14.024, 0.11, 19.341], [-14.019, 2.14, 21.136], [-14.016, 2.138, 17.489], [-15.776, 3.151, 19.337], [-15.804, 5.191, 21.138], [-15.771, 5.207, 17.538], [-12.257, 3.148, 19.34], [-12.243, 5.192, 21.147], [-12.255, 5.217, 17.58], [-14.025, 6.22, 19.376], [-14.024, 8.279, 21.148], [-14.006, 8.258, 17.584], [-8.711, 3.16, 19.331], [-8.696, 5.195, 21.136], [-8.709, 5.209, 17.519], [-10.465, 6.22, 19.36], [-10.469, 8.269, 21.143], [-10.49, 8.257, 17.558], [-12.243, 9.298, 19.361], [-12.248, 11.346, 21.135], [-12.253, 11.323, 17.521], [-0.003, -0.007, 14.982], [-1.06, 2.355, 15.018], [-2.566, 0.241, 15.006], [-4.093, -1.876, 15.012], [-5.59, -4.024, 15.014], [-2.171, 4.732, 15.035], [-3.658, 2.586, 15.04], [-5.169, 0.459, 15.012], [-6.66, -1.647, 15.005], [-3.28, 7.1, 15.018], [-4.778, 4.952, 15.043], [-6.274, 2.803, 15.028], [-7.77, 0.712, 15.005], [-7.622, 2.2, 13.026], [-6.942, -4.636, 13.026], [-1.361, -0.629, 13.026], [-4.628, 6.444, 13.026], [-6.125, 4.322, 13.026], [-0.953, 3.85, 13.026], [-2.45, 1.729, 13.026], [-3.947, -0.393, 13.026], [-5.444, -2.515, 13.026], [-2.042, 6.208, 13.026], [-3.539, 4.086, 13.026], [-5.036, 1.964, 13.026], [-6.533, -0.157, 13.026], [-6.397, 1.336, 11.02], [-7.486, 3.693, 11.02], [-1.906, 7.701, 11.02], [-3.403, 5.579, 11.02], [-4.9, 3.458, 11.02], [-6.805, -3.143, 11.02], [-1.225, 0.864, 11.02], [-2.722, -1.257, 11.02], [-4.219, -3.379, 11.02], [-7.894, -0.786, 11.02], [-2.314, 3.222, 11.02], [-3.811, 1.1, 11.02], [-5.308, -1.022, 11.02], [-5.172, 0.472, 9.018], [-6.261, 2.829, 9.018], [-7.758, 0.707, 9.018], [-2.178, 4.715, 9.018], [-3.675, 2.593, 9.018], [-5.58, -4.008, 9.018], [0.0, 0.0, 9.018], [-3.267, 7.072, 9.018], [-4.764, 4.951, 9.018], [-6.669, -1.65, 9.018], [-1.089, 2.357, 9.018], [-2.586, 0.236, 9.018], [-4.083, -1.886, 9.018], [-3.947, -0.393, 7.039], [-5.036, 1.964, 7.039], [-6.533, -0.157, 7.039], [-0.953, 3.85, 7.039], [-2.45, 1.729, 7.039], [-6.125, 4.322, 7.039], [-7.622, 2.2, 7.039], [-2.042, 6.208, 7.039], [-3.539, 4.086, 7.039], [-5.444, -2.515, 7.039], [-6.942, -4.636, 7.039], [-1.361, -0.629, 7.039], [-4.628, 6.444, 7.039]]}}, {"contact_thickness": "6 planes", "contact_strains": [0.0313, 0.0313], "area_A2": 75.92, "weight": 0.5, "values": {"electron_barrier_eV": 0.567, "hole_barrier_eV": 0.809, "work_function_of_slab_underside_eV": 4.772, "vacuum_level_change_on_adding_sheet_eV": -0.534, "rigid_work_of_separation_J_per_m2": 1.058, "spacing_between_outer_planes_A": 2.531}, "largest_force_eV_per_A": 0.019, "structure_from_learned_potential": {"cell_A": [[-1.769, 9.194, 0.0], [-7.078, -6.129, 0.0], [0.0, 0.0, 30.208]], "symbols": ["Mo", "Te", "Te", "Mo", "Te", "Te", "Mo", "Te", "Te", "Mo", "Te", "Te", "Mo", "Te", "Te", "Mo", "Te", "Te", "Mo", "Te", "Te", "Cu", "Cu", "Cu", "Cu", "Cu", "Cu", "Cu", "Cu", "Cu", "Cu", "Cu", "Cu", "Cu", "Cu", "Cu", "Cu", "Cu", "Cu", "Cu", "Cu", "Cu", "Cu", "Cu", "Cu", "Cu", "Cu", "Cu", "Cu", "Cu", "Cu", "Cu", "Cu", "Cu", "Cu", "Cu", "Cu", "Cu", "Cu", "Cu", "Cu", "Cu", "Cu", "Cu", "Cu", "Cu", "Cu", "Cu", "Cu", "Cu", "Cu", "Cu", "Cu", "Cu", "Cu", "Cu", "Cu", "Cu", "Cu", "Cu", "Cu", "Cu", "Cu", "Cu", "Cu", "Cu", "Cu", "Cu", "Cu", "Cu", "Cu", "Cu", "Cu", "Cu", "Cu", "Cu", "Cu", "Cu", "Cu"], "positions_A": [[-14.024, 0.103, 21.402], [-14.015, 2.136, 23.197], [-14.01, 2.137, 19.562], [-15.776, 3.156, 21.397], [-15.794, 5.19, 23.203], [-15.78, 5.204, 19.598], [-12.246, 3.149, 21.403], [-12.24, 5.193, 23.208], [-12.244, 5.209, 19.639], [-14.022, 6.217, 21.427], [-14.02, 8.272, 23.208], [-14.008, 8.261, 19.643], [-8.711, 3.159, 21.4], [-8.696, 5.195, 23.205], [-8.705, 5.199, 19.582], [-10.462, 6.221, 21.418], [-10.467, 8.267, 23.205], [-10.484, 8.262, 19.62], [-12.243, 9.302, 21.42], [-12.244, 11.339, 23.208], [-12.244, 11.328, 19.584], [-0.001, 0.0, 17.021], [-1.071, 2.366, 17.045], [-2.574, 0.24, 17.038], [-4.097, -1.883, 17.047], [-5.592, -4.011, 17.046], [-2.169, 4.732, 17.053], [-3.666, 2.588, 17.052], [-5.166, 0.461, 17.051], [-6.666, -1.636, 17.043], [-3.276, 7.093, 17.044], [-4.773, 4.956, 17.054], [-6.266, 2.814, 17.047], [-7.759, 0.716, 17.042], [-7.622, 2.2, 15.052], [-6.942, -4.636, 15.052], [-1.361, -0.629, 15.052], [-4.628, 6.444, 15.052], [-6.125, 4.322, 15.052], [-0.953, 3.85, 15.052], [-2.45, 1.729, 15.052], [-3.947, -0.393, 15.052], [-5.444, -2.515, 15.052], [-2.042, 6.208, 15.052], [-3.539, 4.086, 15.052], [-5.036, 1.964, 15.052], [-6.533, -0.157, 15.052], [-6.397, 1.336, 13.037], [-7.486, 3.693, 13.037], [-1.906, 7.701, 13.037], [-3.403, 5.579, 13.037], [-4.9, 3.458, 13.037], [-6.805, -3.143, 13.037], [-1.225, 0.864, 13.037], [-2.722, -1.257, 13.037], [-4.219, -3.379, 13.037], [-7.894, -0.786, 13.037], [-2.314, 3.222, 13.037], [-3.811, 1.1, 13.037], [-5.308, -1.022, 13.037], [-5.172, 0.472, 11.015], [-6.261, 2.829, 11.015], [-7.758, 0.707, 11.015], [-2.178, 4.715, 11.015], [-3.675, 2.593, 11.015], [-5.58, -4.008, 11.015], [0.0, 0.0, 11.015], [-3.267, 7.072, 11.015], [-4.764, 4.951, 11.015], [-6.669, -1.65, 11.015], [-1.089, 2.357, 11.015], [-2.586, 0.236, 11.015], [-4.083, -1.886, 11.015], [-3.947, -0.393, 8.997], [-5.036, 1.964, 8.997], [-6.533, -0.157, 8.997], [-0.953, 3.85, 8.997], [-2.45, 1.729, 8.997], [-6.125, 4.322, 8.997], [-7.622, 2.2, 8.997], [-2.042, 6.208, 8.997], [-3.539, 4.086, 8.997], [-5.444, -2.515, 8.997], [-6.942, -4.636, 8.997], [-1.361, -0.629, 8.997], [-4.628, 6.444, 8.997], [-2.722, -1.257, 7.0], [-3.811, 1.1, 7.0], [-5.308, -1.022, 7.0], [-6.805, -3.143, 7.0], [-1.225, 0.864, 7.0], [-4.9, 3.458, 7.0], [-6.397, 1.336, 7.0], [-7.894, -0.786, 7.0], [-2.314, 3.222, 7.0], [-4.219, -3.379, 7.0], [-7.486, 3.693, 7.0], [-1.906, 7.701, 7.0], [-3.403, 5.579, 7.0]]}, "structure_after_dft": {"cell_A": [[-1.769, 9.194, 0.0], [-7.078, -6.129, 0.0], [0.0, 0.0, 30.208]], "symbols": ["Mo", "Te", "Te", "Mo", "Te", "Te", "Mo", "Te", "Te", "Mo", "Te", "Te", "Mo", "Te", "Te", "Mo", "Te", "Te", "Mo", "Te", "Te", "Cu", "Cu", "Cu", "Cu", "Cu", "Cu", "Cu", "Cu", "Cu", "Cu", "Cu", "Cu", "Cu", "Cu", "Cu", "Cu", "Cu", "Cu", "Cu", "Cu", "Cu", "Cu", "Cu", "Cu", "Cu", "Cu", "Cu", "Cu", "Cu", "Cu", "Cu", "Cu", "Cu", "Cu", "Cu", "Cu", "Cu", "Cu", "Cu", "Cu", "Cu", "Cu", "Cu", "Cu", "Cu", "Cu", "Cu", "Cu", "Cu", "Cu", "Cu", "Cu", "Cu", "Cu", "Cu", "Cu", "Cu", "Cu", "Cu", "Cu", "Cu", "Cu", "Cu", "Cu", "Cu", "Cu", "Cu", "Cu", "Cu", "Cu", "Cu", "Cu", "Cu", "Cu", "Cu", "Cu", "Cu", "Cu"], "positions_A": [[-14.021, 0.11, 21.373], [-14.017, 2.139, 23.17], [-14.014, 2.136, 19.518], [-15.774, 3.148, 21.369], [-15.802, 5.189, 23.169], [-15.77, 5.204, 19.57], [-12.257, 3.146, 21.371], [-12.24, 5.19, 23.178], [-12.253, 5.216, 19.612], [-14.023, 6.218, 21.407], [-14.022, 8.278, 23.18], [-14.005, 8.256, 19.616], [-8.709, 3.159, 21.361], [-8.694, 5.193, 23.166], [-8.706, 5.208, 19.55], [-10.463, 6.219, 21.392], [-10.467, 8.267, 23.175], [-10.488, 8.256, 19.59], [-12.242, 9.295, 21.393], [-12.246, 11.344, 23.165], [-12.252, 11.322, 19.553], [-0.003, -0.007, 17.009], [-1.061, 2.355, 17.043], [-2.565, 0.242, 17.032], [-4.092, -1.878, 17.036], [-5.589, -4.025, 17.04], [-2.172, 4.733, 17.059], [-3.658, 2.587, 17.063], [-5.168, 0.46, 17.037], [-6.661, -1.647, 17.031], [-3.28, 7.099, 17.044], [-4.777, 4.951, 17.065], [-6.274, 2.804, 17.052], [-7.771, 0.712, 17.031], [-7.622, 2.2, 15.046], [-6.942, -4.636, 15.046], [-1.361, -0.629, 15.046], [-4.628, 6.444, 15.046], [-6.125, 4.322, 15.046], [-0.953, 3.85, 15.046], [-2.45, 1.729, 15.046], [-3.947, -0.393, 15.046], [-5.444, -2.515, 15.046], [-2.042, 6.208, 15.046], [-3.539, 4.086, 15.046], [-5.036, 1.964, 15.046], [-6.533, -0.157, 15.046], [-6.397, 1.336, 13.033], [-7.486, 3.693, 13.033], [-1.906, 7.701, 13.033], [-3.403, 5.579, 13.033], [-4.9, 3.458, 13.033], [-6.805, -3.143, 13.033], [-1.225, 0.864, 13.033], [-2.722, -1.257, 13.033], [-4.219, -3.379, 13.033], [-7.894, -0.786, 13.033], [-2.314, 3.222, 13.033], [-3.811, 1.1, 13.033], [-5.308, -1.022, 13.033], [-5.172, 0.472, 11.022], [-6.261, 2.829, 11.022], [-7.758, 0.707, 11.022], [-2.178, 4.715, 11.022], [-3.675, 2.593, 11.022], [-5.58, -4.008, 11.022], [0.0, 0.0, 11.022], [-3.267, 7.072, 11.022], [-4.764, 4.951, 11.022], [-6.669, -1.65, 11.022], [-1.089, 2.357, 11.022], [-2.586, 0.236, 11.022], [-4.083, -1.886, 11.022], [-3.947, -0.393, 9.014], [-5.036, 1.964, 9.014], [-6.533, -0.157, 9.014], [-0.953, 3.85, 9.014], [-2.45, 1.729, 9.014], [-6.125, 4.322, 9.014], [-7.622, 2.2, 9.014], [-2.042, 6.208, 9.014], [-3.539, 4.086, 9.014], [-5.444, -2.515, 9.014], [-6.942, -4.636, 9.014], [-1.361, -0.629, 9.014], [-4.628, 6.444, 9.014], [-2.722, -1.257, 7.03], [-3.811, 1.1, 7.03], [-5.308, -1.022, 7.03], [-6.805, -3.143, 7.03], [-1.225, 0.864, 7.03], [-4.9, 3.458, 7.03], [-6.397, 1.336, 7.03], [-7.894, -0.786, 7.03], [-2.314, 3.222, 7.03], [-4.219, -3.379, 7.03], [-7.486, 3.693, 7.03], [-1.906, 7.701, 7.03], [-3.403, 5.579, 7.03]]}}], "notes_on_the_results": {"notes": ["the sheet is chemically bound, by over 1 J/m², so mixed states may lie in its gap, and the barriers only say where the free sheet's edges would lie"]}, "run_times": ["starting structure from the learned potential PET-MAD, 2 runs (86 to 99 atoms): 39 s each on 16 vCPUs (AMD EPYC).", "r²SCAN+rVV10 relaxation in our DFT code (86 atoms): 737 s on 16 vCPUs (Intel Xeon).", "r²SCAN+rVV10 single point in our DFT code, 2 runs (86 to 99 atoms): 253 to 319 s each on 60 vCPUs (AMD EPYC).", "r²SCAN+rVV10 single points on the whole and its two parts in our DFT code (86 atoms): 165 s on 16 vCPUs (AMD EPYC).", "r²SCAN+rVV10 relaxation in our DFT code (99 atoms): 382 s on 60 vCPUs (AMD EPYC).", "r²SCAN+rVV10 single points on the whole and its two parts in our DFT code (99 atoms): 152 s on 60 vCPUs (AMD EPYC)."]}